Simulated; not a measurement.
{"formula": "Sc5HfAl4", "space_group": "P4/mmm", "property": "electric field gradients and quadrupole couplings", "method": {"name": "r²SCAN", "program": "dft", "known_error": "In our tests on 74 crystals, 83 quadrupole couplings of various elements lay typically 10% from the measured ones, and within 25% four times in five, though small ones can be far off."}, "notes": ["The gradients are for atoms at rest. Vzz is the tensor's principal value of largest size. A coupling is the size of eQVzz/h, for the isotope's tabulated quadrupole moment Q (Stone, IAEA, INDC(NDS)-0833, 2021). A site's number counts its element's sites in the structure's order.", "Spin–orbit coupling is left out, which can move the gradients at and beside Hf. In our tests it moved some heavy elements' by next to nothing, and Bi's in Bi₂Se₃ by over half."], "caution": "Some of these results are doubtful; see the notes after them.", "structure": {"cell": {"a": 3.335, "c": 18.008}, "sites": [["Sc", "1a", 0, 0, 0], ["Sc", "2g", 0, 0, 0.1912], ["Sc", "2g", 0, 0, 0.3847], ["Hf", "1d", 0.5, 0.5, 0.5], ["Al", "2h", 0.5, 0.5, 0.0955], ["Al", "2h", 0.5, 0.5, 0.2877]], "relaxed_in": "r²SCAN", "starting_structure": "a calculated one from the Alexandria database"}, "values": {"sites": {"Sc1": {"Vzz_1e21_V_per_m2": 0.13, "asymmetry": 0.0, "isotope": "45Sc", "quadrupole_coupling_size_MHz": 0.691, "highest_NQR_line_MHz": 0.148}, "Sc2": {"Vzz_1e21_V_per_m2": 0.1, "asymmetry": 0.0, "isotope": "45Sc", "quadrupole_coupling_size_MHz": 0.518, "highest_NQR_line_MHz": 0.111}, "Sc3": {"Vzz_1e21_V_per_m2": 0.34, "asymmetry": 0.0, "isotope": "45Sc", "quadrupole_coupling_size_MHz": 1.83, "highest_NQR_line_MHz": 0.393}, "Hf": {"Vzz_1e21_V_per_m2": 11.5, "asymmetry": 0.0, "isotope": "177Hf", "quadrupole_coupling_size_MHz": 941, "highest_NQR_line_MHz": 202}, "Al1": {"Vzz_1e21_V_per_m2": -0.16, "asymmetry": 0.0, "Vzz_axis": "along c", "isotope": "27Al", "quadrupole_coupling_size_MHz": 0.552, "highest_NQR_line_MHz": 0.166}, "Al2": {"Vzz_1e21_V_per_m2": -0.39, "asymmetry": 0.0, "Vzz_axis": "along c", "isotope": "27Al", "quadrupole_coupling_size_MHz": 1.39, "highest_NQR_line_MHz": 0.417}}}, "ground_state": {"method": "r²SCAN", "program": "dft", "energy_above_hull_meV_per_atom": 49, "magnetic_order": "none"}, "notes_on_the_results": {"notes": ["By Löwdin's projections, Al1's p orbital along the axis of Vzz holds 0.85 electrons, and the two across it 0.83 each on average; Al2's p orbital along the axis of Vzz holds 0.91 electrons, and the two across it 0.83 each on average. These counts move charge from anions to cations, so they compare only between sites with like neighbours, and to about 0.03 electron. In our tests an imbalance of under 0.2 electron followed the gradient poorly.", "At Sc1, Sc2, Sc3 and Hf, a coarser mesh of k-points may change the gradient by up to a quarter, or by 0.04 × 10²¹ V/m² where it is small."]}, "run_times": {"this_property": ["r²SCAN single point with electric field gradients, 2 runs (10 atoms): 11 s (968 k-points) and 14 s (1,944 k-points) on 16 vCPUs (AMD EPYC).", "r²SCAN single point (10 atoms, 484 k-points): 23 s on 4 vCPUs (AMD EPYC).", "Together these used 8.2 vCPU-minutes."]}}